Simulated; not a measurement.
{"formula": "K2Cd2Ge2O7", "space_group": "P-31m", "property": "spin–orbit splittings at the band edges", "method": {"name": "r²SCAN with spin–orbit coupling", "program": "dft", "known_error": "In our tests on 11 semiconductors with no atom heavier than tellurium, r²SCAN's split-off energies were typically 5% under the measured ones (in Carrier and Wei, arXiv:cond-mat/0403409), while its gaps are usually too narrow, and its spin splittings have had only one test against measurement (Sakano et al., arXiv:1205.3005)."}, "notes": ["The bands, and so the gap, were made self-consistent with spin–orbit coupling, with no atom moved.", "The crystal has an inversion, which with time reversal keeps every level twofold, so no band's spins are split.", "The remaining notes are on the crystal's structure and ground state.", "The gap in r²SCAN is typically 20 to 30% too narrow, by our tests."], "structure": {"cell": {"a": 5.472, "c": 7.031}, "sites": [["K", "2c", "1/3", "2/3", 0], ["Cd", "2d", "1/3", "2/3", 0.5], ["Ge", "2e", 0, 0, 0.2546], ["O", "1a", 0, 0, 0], ["O", "6k", 0.3133, 0, 0.3066]], "relaxed_in": "r²SCAN", "starting_structure": "a calculated one, made by putting other elements into a structure from the Materials Project or the Crystallography Open Database and relaxing it with the learned potential PET-OMat"}, "values": {"r²SCAN_gap_without_the_coupling_eV": 2.62, "r²SCAN_gap_with_the_coupling_eV": 2.62, "valence_top_at": "H", "conduction_bottom_at": "Γ", "valence_spin_splitting_meV": 0, "valence_spin_splitting_coefficient_α_eV_Å": 0, "conduction_spin_splitting_meV": 0, "conduction_spin_splitting_coefficient_α_eV_Å": 0}, "ground_state": {"method": "r²SCAN", "program": "dft", "energy_above_hull_meV_per_atom": 0, "magnetic_order": "none"}, "notes_on_the_results": {"notes": ["Without the coupling, neither edge is a threefold level that lies clear of the other bands, so no split-off energy is given."]}, "run_times": {"this_property": ["r²SCAN+SOC single point with band energies (13 atoms, 81 k-points, with a search for the band edges over many further k-points): 16 s on 16 vCPUs (Intel Xeon)."]}}